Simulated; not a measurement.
{"material": "amorphous Si₈₁K₁₃Ti₆ oxide", "nominal_atomic_percent": {"K": 4.63, "O": 64.35, "Si": 28.88, "Ti": 2.14}, "how_its_cells_were_made": "The learned potential PET-MAD-S 1.6 cooled 6 melts of about 100 atoms (starting temperature 4100 to 4500 K) at 90 to 98 K/ps, with its pressure corrected to DFT's, to 45% of their starting temperature, and then to 300 K in a few ps. VASP, in r²SCAN+rVV10 without spin, then relaxed each glass's atoms and volume at 0 K. Springs kept the hot anions from pairing. So fast a quench leaves more disorder than a real glass has, and the composition may really crystallise or unmix.", "cell": "Number 1 of 6. One cell's values scatter about the glass's.", "atoms_in_the_cell": {"K": 4, "O": 64, "Si": 29, "Ti": 2}, "structure": {"method": "A learned potential's quench, last relaxed in r²SCAN+rVV10 by our DFT code.", "cubic_cell_side_angstrom": 11.648, "positions_angstrom": {"K": [[6.33, 5.27, 11.24], [3.73, 5.4, 2.88], [11.51, 5.21, 3.72], [3.66, 2.9, 1.02]], "O": [[9.03, 4.15, 11.34], [9.74, 0.58, 5.84], [0.46, 11.14, 5.48], [8.09, 9.85, 8.84], [5.71, 3.33, 6.27], [7.89, 9.85, 11.49], [5.49, 11.0, 7.61], [3.72, 9.27, 8.64], [1.82, 4.99, 10.16], [5.22, 7.62, 6.6], [5.71, 10.09, 10.04], [8.03, 8.83, 2.26], [10.74, 2.83, 1.24], [5.13, 9.9, 5.24], [7.11, 4.62, 4.42], [7.41, 6.24, 2.4], [2.3, 9.88, 4.07], [1.76, 3.43, 3.02], [2.49, 7.83, 6.78], [7.33, 11.28, 5.75], [7.59, 2.89, 9.78], [3.68, 0.16, 9.3], [2.52, 8.07, 2.12], [10.93, 6.27, 10.49], [6.51, 7.92, 4.25], [9.91, 1.75, 10.69], [0.49, 6.73, 8.15], [5.07, 0.86, 5.47], [9.87, 3.49, 8.79], [10.04, 9.67, 4.92], [3.79, 6.46, 9.25], [8.59, 3.89, 2.36], [7.36, 0.38, 10.08], [1.49, 5.11, 6.15], [0.1, 0.47, 0.46], [0.29, 10.97, 2.82], [10.17, 10.08, 1.13], [10.16, 8.31, 9.07], [8.12, 4.29, 6.85], [3.86, 5.44, 0.13], [7.82, 1.33, 7.66], [0.71, 2.69, 10.77], [8.72, 8.4, 6.75], [5.91, 4.08, 2.02], [3.57, 2.02, 7.27], [5.49, 1.95, 8.96], [0.2, 7.43, 1.12], [3.96, 7.81, 4.22], [1.15, 9.75, 0.59], [2.1, 0.88, 3.95], [3.56, 2.9, 4.8], [2.26, 7.5, 11.15], [10.92, 7.29, 5.88], [10.76, 4.14, 6.5], [9.34, 7.69, 0.33], [10.39, 5.47, 1.36], [9.61, 5.95, 8.2], [9.01, 7.34, 4.21], [1.03, 2.64, 5.55], [1.04, 3.37, 8.18], [7.86, 2.23, 5.21], [1.4, 7.33, 4.42], [10.38, 10.32, 7.44], [3.06, 2.68, 9.75]], "Si": [[7.72, 7.58, 3.25], [7.3, 10.42, 10.12], [1.3, 11.15, 4.08], [9.14, 3.06, 10.14], [5.22, 8.29, 5.12], [0.71, 3.78, 6.64], [11.23, 1.91, 11.63], [4.63, 10.54, 8.91], [2.47, 8.3, 3.75], [0.01, 10.71, 1.26], [3.91, 1.69, 8.81], [10.58, 10.85, 5.91], [9.66, 4.04, 1.19], [1.63, 3.48, 9.69], [8.2, 0.94, 6.12], [9.67, 8.16, 5.43], [7.04, 1.57, 9.05], [2.05, 2.51, 4.25], [10.63, 6.73, 0.36], [2.98, 6.08, 10.65], [10.77, 6.81, 8.96], [7.16, 4.64, 2.77], [5.73, 11.15, 6.01], [4.49, 2.29, 5.95], [9.56, 4.48, 7.54], [9.32, 9.22, 8.03], [1.6, 8.19, 0.79], [8.88, 9.14, 0.91], [7.19, 3.64, 5.68]], "Ti": [[1.02, 6.87, 6.33], [3.86, 7.66, 7.86]]}}, "density": {"method": "The volume that VASP's r²SCAN+rVV10 gave after the learned potential's quench.", "known_error": "It was 4% from the measured density (root mean square) in 45 oxide glasses and dense films.", "caution": "Some of these results are doubtful; see the notes after them.", "g_per_cm3": 2.2, "notes_on_the_results": {"caution": ["In this cell, 8.6% of the volume lies over 2.2 Å from any atom, where another cell of this glass has 2%. Such holes can put the density, the conductivity and the dielectric constants far under a dense film's."]}}, "thermal_conductivity": {"method": "Calculated by the harmonic theory of Allen and Feldman, in r²SCAN+rVV10 without spin, by our plane-wave PAW DFT code. That relaxed the cell's atoms again at its volume, to 0.003 eV/Å, and found its force constants by perturbation theory, at 500 eV and Γ. They were interpolated to 4×4×4 wavevectors, with the long-ranged forces of the Born charges. A mode's diffusivity sums its couplings to the others by the heat flux, and we gave that sum's delta function a Gaussian's standard deviation of 1.4 meV, which is four spacings of the lower half of the modes. The modes have Bose–Einstein statistics, and the structure is frozen at every temperature. Anharmonicity, the long free paths of sound waves, any electrons' heat and a film's interfaces are left out.", "known_error": "It usually reads low, and it failed its check on films. For about 55 bulk oxide glasses at room temperature, it gave a median 0.8 of the measured value, and 0.65 to 1.1 for eight in ten. About a quarter of those were measured as diffusivities, which we multiplied by our own heat capacities. For 19 oxide and nitride films the median was 0.8 too, but that range was 0.5 to 1.6, and it predicted the changes between one laboratory's films no better than assuming none. In–Zn and In–Ga–Zn oxides read 0.45 to 0.75, and no oxide of Hf or Zr could be checked. Other temperatures are nearly unchecked, and the cold values can be much lower still, as Si₃N₄'s was at 100 K.", "at_300_k_w_per_m_k": 0.779, "along_x_y_and_z_at_300_k_w_per_m_k": [0.74, 0.798, 0.8], "by_temperature_w_per_m_k": {"100 K": 0.4, "150 K": 0.548, "200 K": 0.65, "250 K": 0.724, "300 K": 0.779, "400 K": 0.856, "500 K": 0.904, "600 K": 0.936}}, "dielectric_response": {"method": "Perturbation theory in r²SCAN+rVV10 by our DFT code, on a shifted 2×2×2 mesh, with the ions' part from the harmonic modes at Γ. One soft mode can dominate that part in a cell.", "known_error": "These weren't themselves checked against measurements. In 356 oxide cells both constants were a median 2% above those of a method in VASP, whose static constant erred by about 25% against measured oxides. That one was 1.6 to 1.8 times too high for five of nine films with much La or Zr, and only 0.4 to 0.6 of the four highest measured constants, those of Nb₂O₅, SrTa₂O₆, LaLuO₃ and a bismuth borate.", "electronic_dielectric_constant": 2.19, "static_dielectric_constant": 4.51, "mean_born_charges_e": {"K": 1.17, "O": -1.65, "Si": 3.22, "Ti": 3.9}}, "run_times": ["r²SCAN+rVV10 relaxation, perturbation theory with a field and Allen–Feldman sums in our DFT code (99 atoms): 414 s on 16 vCPUs (AMD EPYC)."]}